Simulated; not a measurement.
{"material": "WIr on In₂AsP(001)", "family": "metallic compounds on III–V and II–VI semiconductors", "design": {"semiconductor": "In2AsP", "face": "(001)", "contact": "WIr"}, "name": "WIr on In₂AsP(001)", "semiconductor": "In2AsP", "semiconductor_face": "(001)", "contact": "WIr", "contact_structure": "relaxed from COD 1523681", "contact_space_group": "Pmma", "spin": "none, so any magnetic order is left out", "terminating_element": null, "segregated_element": null, "method": "Periodic cells of alternating semiconductor and contact, each with two interfaces and its own orientation of the contact, which takes the strain. The learned potential PET-MAD chose each cell's endings and arrangement. Our DFT code then relaxed all but the semiconductor's middle in r²SCAN (PAW, 480 eV). A barrier joins r²SCAN's Fermi level to the bulk's HSE06 band edges through the electrostatic potential in that middle, with spin–orbit coupling in the valence edge. It and the interface energy are means of the cell's two interfaces. The interface energy is against the bulk semiconductor and the strained contact, whose strain energy is the learned potential's, at the chemical potentials given, which are in the middle of any range that is left free, and against the pure element for any added atoms. That with no reservoir has each cell at the potentials that favour it least, of those that the two crystals allow with the difference between the two mixed elements held as given. A relaxation has settled once its forces are under 0.12 eV/Å and the next step promises under 0.03 eV, or once they are under 0.35 eV/Å and two steps have gained under 0.03 eV.", "check_against_measurements": {"summary": "This method failed its comparison with measurements on such contacts. Against 47 published barriers of cleanly laid contacts on III–V crystals, nearly all pure metals and two on an antimony-covered face, it was 0.30 eV off (root mean square), and 0.19 eV too low on average. The difference between two contacts on one crystal was 0.22 eV off, which is worse than the 0.17 eV of predicting none, though the difference between two semiconductors under one metal did beat that. These compounds, the ordered alloys and interface energies are unchecked. So these values are this method's, and aren't known to be a real contact's.", "properties": {}}, "notes": ["arsenic's chemical potential is against its layers as r²SCAN relaxed them, which lie much further apart than in grey arsenic", "every interface is clean and at 0 K; the search lets the outer 3 to 4 Å of each crystal mix, which for a reactive metal can take up most or all of the contact, as that may be only 11 Å thick", "the search is short and can miss the lowest arrangement, and the barriers have no image lowering or band bending", "the k-mesh is shifted to leave out the zone's centre, so states at a band's very edge aren't sampled; a negative barrier means that the Fermi level lies in the band, and its size is rough", "VASP supplied the band edges' small steps from the k-mesh to the true extrema, and the spin–orbit shift", "the two mixed elements' chemical potentials differ as the energies of formation of InAs and InP do, or as nearly as the contact allows", "In₂AsP is an ordered crystal, which stands for the alloy with equal parts"], "caution": "Some of these results are doubtful; see the notes after them.", "electron_barrier_eV": 0.16, "hole_barrier_eV": 0.59, "hse06_band_gap_eV": 0.75, "interface_energy_J_per_m2": 1.13, "interface_energy_with_no_reservoir_J_per_m2": 1.63, "values_are": "means over the cells", "cells_without_a_result": 0, "barrier_standard_error_eV": 0.1, "barrier_standard_error_is": "from the 0.14 eV by which such a contact's cells usually scatter", "chemical_potentials_against_the_elements_eV": {"In": -0.37, "As": -0.39, "P": -0.37, "W": -0.3, "Ir": -0.3}, "cells": [{"contact_face": "(101)", "contact_strains_percent": [2.3, -3.0], "area_angstrom2": 108.3, "formula": "As28In55Ir60P32W48", "electron_barrier_eV": 0.18, "hole_barrier_eV": 0.57, "interface_energy_J_per_m2": 1.13, "k_mesh": [4, 2, 1], "largest_force_eV_per_angstrom": 0.088, "relaxation_settled": true, "thickest_mixed_layer_angstrom": 0.0, "contact_atoms": 108, "contact_atoms_over_3.6_angstrom_from_the_semiconductors": 68, "structure_from_the_learned_potential": {"lattice_angstrom": [[8.495, 0.0, 0.0], [0.0, 12.744, 0.0], [2.403, -3.454, 42.817]], "species": ["W", "W", "W", "W", "W", "W", "W", "W", "W", "W", "W", "W", "Ir", "Ir", "Ir", "Ir", "Ir", "Ir", "Ir", "Ir", "Ir", "Ir", "Ir", "Ir", "P", "P", "P", "P", "P", "P", "In", "In", "In", "In", "In", "In", "In", "As", "As", "As", "As", "As", "As", "In", "In", "In", "In", "In", "In", "P", "P", "P", "P", "P", "P", "In", "In", "In", "In", "In", "In", "As", "As", "As", "As", "As", "As", "In", "In", "In", "In", "In", "In", "P", "P", "P", "P", "P", "P", "In", "In", "In", "In", "In", "In", "As", "As", "As", "As", "As", "As", "In", "In", "In", "In", "In", "In", "P", "P", "P", "P", "P", "P", "In", "In", "In", "In", "In", "In", "As", "As", "As", "As", "As", "As", "In", "In", "In", "In", "In", "In", "P", "P", "P", "P", "P", "P", "In", "In", "In", "In", "In", "In", "As", "As", "P", "P", "As", "As", "Ir", "Ir", "Ir", "Ir", "Ir", "Ir", "Ir", "Ir", "Ir", "Ir", "Ir", "Ir", "W", "W", "W", "W", "W", "W", "W", "W", "W", "W", "W", "W", "Ir", "Ir", "Ir", "Ir", "Ir", "Ir", "Ir", "Ir", "Ir", "Ir", "Ir", "Ir", "W", "W", "W", "W", "W", "W", "W", "W", "W", "W", "W", "W", "Ir", "Ir", "Ir", "Ir", "Ir", "Ir", "Ir", "Ir", "Ir", "Ir", "Ir", "Ir", "W", "W", "W", "W", "W", "W", "W", "W", "W", "W", "W", "W", "Ir", "Ir", "Ir", "Ir", "Ir", "Ir", "Ir", "Ir", "Ir", "Ir", "Ir", "Ir"], "cartesian_positions_angstrom": [[0.486, 7.639, -16.898], [0.537, 1.272, -16.82], [6.143, 7.645, -16.812], [3.366, 1.253, -16.802], [3.332, 7.638, -16.799], [6.2, 1.253, -16.764], [3.368, 4.963, -16.457], [6.152, 11.333, -16.43], [3.357, 11.346, -16.399], [6.151, 4.99, -16.418], [0.536, 4.979, -16.381], [0.499, 11.384, -16.325], [4.851, 2.96, -15.247], [1.889, 9.364, -15.226], [7.643, 3.031, -15.242], [7.543, 9.314, -15.225], [4.731, 9.328, -15.176], [2.029, 2.994, -15.134], [7.594, 6.556, -14.771], [1.89, 6.664, -14.748], [1.941, 0.333, -14.671], [4.707, 6.476, -14.668], [7.642, 0.278, -14.658], [4.75, 0.158, -14.575], [6.391, 11.137, -14.039], [3.038, 11.104, -13.977], [3.049, 4.878, -13.954], [0.454, 8.217, -13.704], [0.418, 1.999, -13.6], [3.613, 1.996, -13.557], [6.568, 4.54, -13.273], [6.147, 8.076, -12.982], [3.253, 8.246, -12.94], [0.17, 12.058, -12.196], [4.389, 12.654, -11.848], [3.598, 3.877, -11.544], [0.391, 9.308, -11.336], [6.069, 4.227, -10.681], [2.152, 12.848, -10.508], [6.603, 12.769, -10.51], [6.532, 8.538, -10.455], [2.717, 8.516, -10.377], [1.341, 4.243, -10.451], [6.344, 10.709, -8.93], [6.385, 2.147, -8.984], [6.362, 6.337, -9.004], [2.174, 10.764, -8.932], [2.1, 2.242, -8.931], [2.126, 6.277, -8.998], [8.495, 10.62, -7.501], [8.495, 2.124, -7.501], [8.495, 6.372, -7.501], [4.247, 10.62, -7.501], [4.247, 2.124, -7.501], [4.247, 6.372, -7.501], [0.0, 0.0, -6.048], [0.0, 4.248, -6.048], [0.0, 8.496, -6.048], [4.247, 0.0, -6.048], [4.247, 4.248, -6.048], [4.247, 8.496, -6.048], [6.371, 12.744, -4.501], [6.371, 4.248, -4.501], [6.371, 8.496, -4.501], [2.124, 12.744, -4.501], [2.124, 4.248, -4.501], [2.124, 8.496, -4.501], [6.371, 10.62, -2.952], [6.371, 2.124, -2.952], [6.371, 6.372, -2.952], [2.124, 10.62, -2.952], [2.124, 2.124, -2.952], [2.124, 6.372, -2.952], [8.495, 10.62, -1.5], [8.495, 2.124, -1.5], [8.495, 6.372, -1.5], [4.247, 10.62, -1.5], [4.247, 2.124, -1.5], [4.247, 6.372, -1.5], [0.0, 0.0, -0.047], [0.0, 4.248, -0.047], [0.0, 8.496, -0.047], [4.247, 0.0, -0.047], [4.247, 4.248, -0.047], [4.247, 8.496, -0.047], [6.371, 12.744, 1.5], [6.371, 4.248, 1.5], [6.371, 8.496, 1.5], [2.124, 12.744, 1.5], [2.124, 4.248, 1.5], [2.124, 8.496, 1.5], [6.371, 10.62, 3.048], [6.371, 2.124, 3.048], [6.371, 6.372, 3.048], [2.124, 10.62, 3.048], [2.124, 2.124, 3.048], [2.124, 6.372, 3.048], [8.495, 10.62, 4.501], [8.495, 2.124, 4.501], [8.495, 6.372, 4.501], [4.247, 10.62, 4.501], [4.247, 2.124, 4.501], [4.247, 6.372, 4.501], [0.0, 0.0, 5.954], [0.0, 4.248, 5.954], [0.0, 8.496, 5.954], [4.247, 0.0, 5.954], [4.247, 4.248, 5.954], [4.247, 8.496, 5.954], [6.371, 12.744, 7.501], [6.371, 4.248, 7.501], [6.371, 8.496, 7.501], [2.124, 12.744, 7.501], [2.124, 4.248, 7.501], [2.124, 8.496, 7.501], [6.53, 10.612, 8.996], [6.407, 2.144, 9.09], [6.45, 6.368, 9.066], [2.017, 10.623, 9.016], [2.034, 2.089, 9.072], [2.036, 6.392, 9.038], [4.287, 10.73, 10.169], [4.227, 6.336, 10.368], [4.206, 2.119, 10.466], [0.021, 10.524, 10.64], [0.012, 6.409, 10.647], [8.473, 2.041, 10.685], [4.316, 8.596, 11.552], [4.534, -0.076, 11.831], [3.596, 4.246, 11.885], [0.209, 4.222, 12.112], [8.289, 12.607, 12.238], [0.052, 8.484, 12.384], [5.863, 3.016, 13.199], [2.464, 0.765, 13.426], [2.798, 9.882, 13.367], [5.847, 9.94, 13.399], [6.104, 6.696, 13.471], [2.657, 6.777, 13.52], [4.373, 4.95, 14.375], [4.304, 11.559, 14.354], [1.502, 4.861, 14.425], [7.211, 4.801, 14.431], [1.477, 11.456, 14.458], [7.15, 11.598, 14.503], [7.155, 8.693, 14.846], [1.478, 8.655, 14.851], [4.32, 8.785, 14.908], [4.322, 2.177, 14.978], [7.19, 2.106, 15.02], [1.502, 2.208, 15.081], [0.114, 6.557, 15.992], [5.769, 6.616, 16.046], [2.898, 0.25, 16.191], [2.934, 6.624, 16.076], [5.727, 0.267, 16.194], [0.131, 0.271, 16.219], [2.94, 3.955, 16.493], [0.063, 10.356, 16.513], [5.756, 3.929, 16.513], [5.744, 10.365, 16.538], [2.89, 10.353, 16.54], [0.052, 3.927, 16.562], [4.325, 1.997, 17.786], [4.334, 8.362, 17.696], [1.516, 2.007, 17.816], [1.489, 8.364, 17.676], [7.166, 1.985, 17.808], [7.167, 8.364, 17.67], [4.326, 12.035, 18.25], [4.342, 5.662, 18.18], [1.502, 12.031, 18.264], [1.498, 5.671, 18.166], [7.163, 12.034, 18.25], [7.174, 5.679, 18.167], [2.916, 10.034, 19.359], [2.919, 3.707, 19.38], [0.085, 10.038, 19.362], [0.086, 3.705, 19.396], [5.75, 10.041, 19.356], [5.755, 3.705, 19.37], [2.923, 1.019, 19.916], [2.917, 7.388, 19.841], [0.085, 1.022, 19.906], [0.084, 7.393, 19.834], [5.745, 1.016, 19.906], [5.752, 7.392, 19.838], [4.336, 11.772, 21.048], [4.338, 5.43, 21.022], [1.503, 11.775, 21.05], [1.499, 5.429, 21.021], [7.166, 11.775, 21.051], [7.164, 5.427, 21.03], [4.334, 9.084, 21.499], [4.337, 2.738, 21.508], [1.502, 9.085, 21.498], [1.503, 2.736, 21.516], [7.166, 9.087, 21.493], [7.163, 2.735, 21.511], [2.918, 7.12, 22.665], [2.923, 0.744, 22.679], [0.085, 7.123, 22.666], [0.086, 0.742, 22.667], [5.748, 7.124, 22.665], [5.747, 0.743, 22.668], [2.924, 10.819, 23.174], [2.917, 4.459, 23.154], [0.096, 10.811, 23.181], [0.089, 4.461, 23.178], [5.745, 10.814, 23.183], [5.741, 4.463, 23.176], [4.326, 8.841, 24.349], [4.331, 2.469, 24.317], [1.516, 8.846, 24.342], [1.498, 2.461, 24.328], [7.165, 8.857, 24.313], [7.166, 2.478, 24.307], [4.327, 6.154, 24.806], [4.345, 12.511, 24.825], [1.495, 6.157, 24.797], [1.505, 12.511, 24.796], [7.15, 6.152, 24.814], [7.183, 12.507, 24.79]]}, "structure_relaxed_in_r2scan": {"lattice_angstrom": [[8.495, 0.0, 0.0], [0.0, 12.744, 0.0], [2.437, -3.316, 42.884]], "species": ["W", "W", "W", "W", "W", "W", "W", "W", "W", "W", "W", "W", "Ir", "Ir", "Ir", "Ir", "Ir", "Ir", "Ir", "Ir", "Ir", "Ir", "Ir", "Ir", "P", "P", "P", "P", "P", "P", "In", "In", "In", "In", "In", "In", "In", "As", "As", "As", "As", "As", "As", "In", "In", "In", "In", "In", "In", "P", "P", "P", "P", "P", "P", "In", "In", "In", "In", "In", "In", "As", "As", "As", "As", "As", "As", "In", "In", "In", "In", "In", "In", "P", "P", "P", "P", "P", "P", "In", "In", "In", "In", "In", "In", "As", "As", "As", "As", "As", "As", "In", "In", "In", "In", "In", "In", "P", "P", "P", "P", "P", "P", "In", "In", "In", "In", "In", "In", "As", "As", "As", "As", "As", "As", "In", "In", "In", "In", "In", "In", "P", "P", "P", "P", "P", "P", "In", "In", "In", "In", "In", "In", "As", "As", "P", "P", "As", "As", "Ir", "Ir", "Ir", "Ir", "Ir", "Ir", "Ir", "Ir", "Ir", "Ir", "Ir", "Ir", "W", "W", "W", "W", "W", "W", "W", "W", "W", "W", "W", "W", "Ir", "Ir", "Ir", "Ir", "Ir", "Ir", "Ir", "Ir", "Ir", "Ir", "Ir", "Ir", "W", "W", "W", "W", "W", "W", "W", "W", "W", "W", "W", "W", "Ir", "Ir", "Ir", "Ir", "Ir", "Ir", "Ir", "Ir", "Ir", "Ir", "Ir", "Ir", "W", "W", "W", "W", "W", "W", "W", "W", "W", "W", "W", "W", "Ir", "Ir", "Ir", "Ir", "Ir", "Ir", "Ir", "Ir", "Ir", "Ir", "Ir", "Ir"], "cartesian_positions_angstrom": [[0.44, 7.612, -16.954], [0.503, 1.238, -16.876], [6.104, 7.588, -16.837], [3.335, 1.204, -16.812], [3.31, 7.596, -16.83], [6.162, 1.208, -16.768], [3.332, 4.932, -16.486], [6.138, 11.323, -16.509], [3.278, 11.324, -16.497], [6.118, 4.942, -16.436], [0.524, 4.942, -16.406], [0.448, 11.35, -16.358], [4.814, 2.922, -15.293], [1.861, 9.327, -15.296], [7.625, 2.994, -15.3], [7.506, 9.28, -15.26], [4.701, 9.371, -15.24], [1.997, 2.925, -15.153], [7.565, 6.508, -14.851], [1.854, 6.641, -14.811], [1.881, 0.281, -14.717], [4.686, 6.477, -14.747], [7.596, 0.236, -14.725], [4.662, -0.1, -14.572], [6.478, 11.051, -14.058], [2.823, 11.012, -13.98], [2.93, 4.828, -13.994], [0.432, 8.178, -13.73], [0.368, 1.955, -13.607], [3.635, 1.861, -13.628], [6.501, 4.452, -13.332], [6.115, 8.034, -13.027], [3.244, 8.196, -12.976], [0.232, 12.07, -12.192], [4.411, 12.603, -11.833], [3.59, 3.858, -11.62], [0.366, 9.283, -11.376], [6.07, 4.214, -10.702], [2.177, 12.842, -10.485], [6.64, 12.779, -10.526], [6.505, 8.532, -10.484], [2.681, 8.495, -10.395], [1.331, 4.23, -10.486], [6.348, 10.714, -8.949], [6.378, 2.14, -8.988], [6.361, 6.328, -9.016], [2.173, 10.741, -8.936], [2.102, 2.255, -8.932], [2.123, 6.249, -9.004], [8.495, 10.62, -7.501], [8.495, 2.124, -7.501], [8.495, 6.372, -7.501], [4.247, 10.62, -7.501], [4.247, 2.124, -7.501], [4.247, 6.372, -7.501], [0.0, 0.0, -6.048], [0.0, 4.248, -6.048], [0.0, 8.496, -6.048], [4.247, 0.0, -6.048], [4.247, 4.248, -6.048], [4.247, 8.496, -6.048], [6.371, 12.744, -4.501], [6.371, 4.248, -4.501], [6.371, 8.496, -4.501], [2.124, 12.744, -4.501], [2.124, 4.248, -4.501], [2.124, 8.496, -4.501], [6.371, 10.62, -2.952], [6.371, 2.124, -2.952], [6.371, 6.372, -2.952], [2.124, 10.62, -2.952], [2.124, 2.124, -2.952], [2.124, 6.372, -2.952], [8.495, 10.62, -1.5], [8.495, 2.124, -1.5], [8.495, 6.372, -1.5], [4.247, 10.62, -1.5], [4.247, 2.124, -1.5], [4.247, 6.372, -1.5], [0.0, 0.0, -0.047], [0.0, 4.248, -0.047], [0.0, 8.496, -0.047], [4.247, 0.0, -0.047], [4.247, 4.248, -0.047], [4.247, 8.496, -0.047], [6.371, 12.744, 1.5], [6.371, 4.248, 1.5], [6.371, 8.496, 1.5], [2.124, 12.744, 1.5], [2.124, 4.248, 1.5], [2.124, 8.496, 1.5], [6.371, 10.62, 3.048], [6.371, 2.124, 3.048], [6.371, 6.372, 3.048], [2.124, 10.62, 3.048], [2.124, 2.124, 3.048], [2.124, 6.372, 3.048], [8.495, 10.62, 4.501], [8.495, 2.124, 4.501], [8.495, 6.372, 4.501], [4.247, 10.62, 4.501], [4.247, 2.124, 4.501], [4.247, 6.372, 4.501], [0.0, 0.0, 5.954], [0.0, 4.248, 5.954], [0.0, 8.496, 5.954], [4.247, 0.0, 5.954], [4.247, 4.248, 5.954], [4.247, 8.496, 5.954], [6.371, 12.744, 7.501], [6.371, 4.248, 7.501], [6.371, 8.496, 7.501], [2.124, 12.744, 7.501], [2.124, 4.248, 7.501], [2.124, 8.496, 7.501], [6.554, 10.604, 9.006], [6.425, 2.15, 9.099], [6.415, 6.366, 9.083], [2.04, 10.62, 9.031], [2.054, 2.087, 9.086], [2.024, 6.399, 9.049], [4.312, 10.56, 10.207], [4.193, 6.315, 10.405], [4.232, 2.127, 10.484], [0.041, 10.588, 10.65], [-0.011, 6.473, 10.642], [8.491, 2.084, 10.695], [4.32, 8.496, 11.755], [4.529, -0.169, 11.728], [3.541, 4.265, 11.965], [0.159, 4.304, 12.12], [8.39, 12.674, 12.283], [0.038, 8.576, 12.391], [5.885, 3.086, 13.204], [2.698, 0.972, 13.388], [2.725, 10.072, 13.412], [5.885, 10.075, 13.445], [6.196, 6.823, 13.469], [2.45, 6.889, 13.531], [4.386, 4.953, 14.462], [4.304, 11.68, 14.385], [1.518, 4.86, 14.442], [7.194, 4.851, 14.469], [1.493, 11.723, 14.512], [7.147, 11.747, 14.546], [7.151, 8.752, 14.905], [1.466, 8.794, 14.903], [4.304, 8.87, 14.884], [4.336, 2.157, 14.998], [7.175, 2.156, 15.058], [1.444, 2.153, 15.059], [0.111, 6.6, 15.992], [5.742, 6.664, 16.063], [2.91, 0.308, 16.296], [2.923, 6.67, 16.084], [5.749, 0.31, 16.267], [0.057, 0.334, 16.327], [2.912, 3.994, 16.476], [0.048, 10.475, 16.534], [5.768, 3.984, 16.543], [5.738, 10.434, 16.547], [2.904, 10.426, 16.558], [0.069, 3.98, 16.565], [4.324, 2.084, 17.812], [4.326, 8.416, 17.693], [1.506, 2.075, 17.832], [1.483, 8.434, 17.703], [7.153, 2.065, 17.837], [7.166, 8.443, 17.706], [4.325, 12.096, 18.307], [4.331, 5.715, 18.191], [1.494, 12.091, 18.325], [1.492, 5.731, 18.174], [7.148, 12.088, 18.315], [7.172, 5.74, 18.168], [2.912, 10.087, 19.41], [2.914, 3.763, 19.441], [0.082, 10.09, 19.42], [0.075, 3.77, 19.443], [5.739, 10.086, 19.408], [5.748, 3.766, 19.443], [2.917, 1.12, 19.921], [2.909, 7.475, 19.831], [0.081, 1.119, 19.92], [0.081, 7.477, 19.839], [5.732, 1.116, 19.927], [5.748, 7.473, 19.841], [4.328, 11.862, 21.078], [4.327, 5.512, 21.042], [1.5, 11.859, 21.078], [1.495, 5.513, 21.035], [7.16, 11.859, 21.078], [7.16, 5.507, 21.043], [4.326, 9.155, 21.531], [4.327, 2.808, 21.55], [1.497, 9.158, 21.529], [1.494, 2.803, 21.56], [7.159, 9.161, 21.522], [7.157, 2.807, 21.551], [2.906, 7.184, 22.705], [2.915, 0.809, 22.729], [0.07, 7.186, 22.705], [0.079, 0.808, 22.721], [5.749, 7.193, 22.698], [5.745, 0.807, 22.727], [2.919, 10.918, 23.176], [2.908, 4.548, 23.165], [0.093, 10.921, 23.174], [0.085, 4.555, 23.185], [5.74, 10.921, 23.183], [5.734, 4.564, 23.171], [4.313, 8.935, 24.362], [4.328, 2.566, 24.352], [1.516, 8.945, 24.352], [1.493, 2.554, 24.377], [7.163, 8.961, 24.325], [7.164, 2.572, 24.346], [4.316, 6.245, 24.818], [4.34, 12.604, 24.863], [1.484, 6.253, 24.834], [1.503, 12.595, 24.821], [7.151, 6.256, 24.832], [7.176, 12.601, 24.812]]}}, {"contact_face": "(001)", "contact_strains_percent": [2.3, -4.6], "area_angstrom2": 72.2, "formula": "As20In36Ir37P20W24", "electron_barrier_eV": 0.13, "hole_barrier_eV": 0.62, "interface_energy_J_per_m2": 1.13, "k_mesh": [4, 4, 1], "largest_force_eV_per_angstrom": 0.06, "relaxation_settled": true, "thickest_mixed_layer_angstrom": 0.5, "contact_atoms": 61, "contact_atoms_over_3.6_angstrom_from_the_semiconductors": 30, "structure_from_the_learned_potential": {"lattice_angstrom": [[8.495, 0.0, 0.0], [0.0, 8.496, 0.0], [2.222, 1.916, 40.584]], "species": ["W", "W", "W", "W", "W", "W", "Ir", "Ir", "Ir", "Ir", "Ir", "Ir", "Ir", "Ir", "Ir", "Ir", "Ir", "Ir", "P", "P", "P", "P", "Ir", "In", "In", "In", "In", "As", "As", "As", "As", "In", "In", "In", "In", "P", "P", "P", "P", "In", "In", "In", "In", "As", "As", "As", "As", "In", "In", "In", "In", "P", "P", "P", "P", "In", "In", "In", "In", "As", "As", "As", "As", "In", "In", "In", "In", "P", "P", "P", "P", "In", "In", "In", "In", "As", "As", "As", "As", "In", "In", "In", "In", "P", "P", "P", "P", "In", "In", "In", "In", "As", "As", "As", "As", "Ir", "Ir", "Ir", "Ir", "Ir", "Ir", "Ir", "Ir", "Ir", "Ir", "Ir", "Ir", "W", "W", "W", "W", "W", "W", "W", "W", "W", "W", "W", "W", "Ir", "Ir", "Ir", "Ir", "Ir", "Ir", "Ir", "Ir", "Ir", "Ir", "Ir", "Ir", "W", "W", "W", "W", "W", "W"], "cartesian_positions_angstrom": [[2.101, 4.45, -17.188], [1.963, 0.201, -17.165], [4.906, 4.407, -17.172], [4.809, 0.198, -17.166], [7.651, 0.146, -17.152], [7.783, 4.45, -17.144], [3.46, 6.597, -16.488], [0.601, 2.33, -16.482], [6.301, 6.493, -16.449], [6.279, 2.279, -16.399], [3.435, 2.337, -16.351], [0.616, 6.573, -16.345], [5.889, 8.44, -14.686], [1.028, 4.376, -14.653], [3.131, 0.159, -14.637], [3.822, 4.692, -14.632], [6.672, 4.277, -14.609], [0.296, 0.382, -14.612], [2.165, 6.45, -14.467], [1.863, 2.158, -14.443], [5.543, 6.204, -14.196], [7.018, 1.918, -14.141], [4.731, 2.267, -13.918], [8.257, 4.44, -12.292], [4.328, 0.393, -12.068], [0.076, 8.39, -12.06], [4.126, 3.948, -11.964], [1.928, 4.255, -10.572], [6.426, 8.467, -10.513], [6.311, 4.271, -10.497], [2.208, 8.496, -10.503], [6.364, 6.372, -8.93], [6.39, 2.121, -8.956], [2.134, 6.348, -8.964], [2.104, 2.147, -8.956], [8.495, 6.372, -7.501], [8.495, 2.124, -7.501], [4.247, 6.372, -7.501], [4.247, 2.124, -7.501], [0.0, 0.0, -6.048], [8.495, 4.248, -6.048], [4.247, 0.0, -6.048], [4.247, 4.248, -6.048], [6.371, 8.496, -4.501], [6.371, 4.248, -4.501], [2.124, 8.496, -4.501], [2.124, 4.248, -4.501], [6.371, 6.372, -2.952], [6.371, 2.124, -2.952], [2.124, 6.372, -2.952], [2.124, 2.124, -2.952], [8.495, 6.372, -1.5], [8.495, 2.124, -1.5], [4.247, 6.372, -1.5], [4.247, 2.124, -1.5], [0.0, 0.0, -0.047], [8.495, 4.248, -0.047], [4.247, 0.0, -0.047], [4.247, 4.248, -0.047], [6.371, 8.496, 1.5], [6.371, 4.248, 1.5], [2.124, 8.496, 1.5], [2.124, 4.248, 1.5], [6.371, 6.372, 3.048], [6.371, 2.124, 3.048], [2.124, 6.372, 3.048], [2.124, 2.124, 3.048], [8.495, 6.372, 4.501], [8.495, 2.124, 4.501], [4.247, 6.372, 4.501], [4.247, 2.124, 4.501], [0.0, 0.0, 5.954], [8.495, 4.248, 5.954], [4.247, 0.0, 5.954], [4.247, 4.248, 5.954], [6.371, 8.496, 7.501], [6.371, 4.248, 7.501], [2.124, 8.496, 7.501], [2.124, 4.248, 7.501], [6.345, 6.396, 9.049], [6.346, 2.101, 9.049], [2.14, 6.348, 9.05], [2.14, 2.148, 9.049], [8.49, 6.362, 10.483], [-0.003, 2.115, 10.483], [4.243, 6.366, 10.525], [4.244, 2.122, 10.525], [8.056, 4.237, 11.915], [0.433, 8.488, 11.914], [4.084, 8.494, 12.018], [4.402, 4.245, 12.026], [6.633, 6.618, 13.866], [1.858, 6.094, 13.868], [6.632, 1.838, 13.87], [1.845, 2.368, 13.88], [2.348, 8.477, 14.119], [6.148, 4.228, 14.123], [5.225, 8.475, 14.451], [3.26, 4.23, 14.453], [8.115, 8.476, 14.446], [0.377, 4.238, 14.447], [5.649, 6.295, 16.127], [2.861, 6.412, 16.124], [2.861, 2.046, 16.127], [5.647, 2.163, 16.127], [0.006, 2.103, 16.127], [0.006, 6.353, 16.133], [7.187, 4.225, 16.84], [1.32, 8.474, 16.839], [4.304, 4.229, 16.888], [4.202, 8.476, 16.894], [1.517, 4.227, 16.888], [6.991, 8.476, 16.892], [1.415, 2.096, 18.506], [1.425, 6.357, 18.507], [7.074, 2.109, 18.51], [7.084, 6.344, 18.509], [4.243, 2.104, 18.577], [4.252, 6.351, 18.577], [2.809, 8.478, 19.281], [2.852, 4.23, 19.286], [-0.014, 8.475, 19.259], [0.023, 4.228, 19.26], [5.648, 8.479, 19.288], [5.694, 4.23, 19.28], [2.815, 2.107, 21.025], [2.852, 6.352, 21.026], [-0.011, 2.103, 21.011], [0.024, 6.346, 21.014], [5.654, 2.107, 21.023], [5.688, 6.355, 21.017], [1.425, 8.468, 21.738], [1.403, 4.221, 21.755], [7.1, 8.471, 21.75], [7.078, 4.224, 21.743], [4.249, 8.488, 21.778], [4.252, 4.232, 21.764]]}, "structure_relaxed_in_r2scan": {"lattice_angstrom": [[8.495, 0.0, 0.0], [0.0, 8.496, 0.0], [2.234, 1.895, 40.631]], "species": ["W", "W", "W", "W", "W", "W", "Ir", "Ir", "Ir", "Ir", "Ir", "Ir", "Ir", "Ir", "Ir", "Ir", "Ir", "Ir", "P", "P", "P", "P", "Ir", "In", "In", "In", "In", "As", "As", "As", "As", "In", "In", "In", "In", "P", "P", "P", "P", "In", "In", "In", "In", "As", "As", "As", "As", "In", "In", "In", "In", "P", "P", "P", "P", "In", "In", "In", "In", "As", "As", "As", "As", "In", "In", "In", "In", "P", "P", "P", "P", "In", "In", "In", "In", "As", "As", "As", "As", "In", "In", "In", "In", "P", "P", "P", "P", "In", "In", "In", "In", "As", "As", "As", "As", "Ir", "Ir", "Ir", "Ir", "Ir", "Ir", "Ir", "Ir", "Ir", "Ir", "Ir", "Ir", "W", "W", "W", "W", "W", "W", "W", "W", "W", "W", "W", "W", "Ir", "Ir", "Ir", "Ir", "Ir", "Ir", "Ir", "Ir", "Ir", "Ir", "Ir", "Ir", "W", "W", "W", "W", "W", "W"], "cartesian_positions_angstrom": [[2.068, 4.453, -17.212], [1.98, 0.225, -17.192], [4.88, 4.436, -17.193], [4.806, 0.206, -17.202], [7.652, 0.165, -17.171], [7.756, 4.458, -17.162], [3.46, 6.614, -16.5], [0.576, 2.336, -16.499], [6.289, 6.522, -16.475], [6.251, 2.303, -16.436], [3.435, 2.36, -16.383], [0.613, 6.59, -16.392], [5.843, 8.435, -14.69], [1.035, 4.388, -14.674], [3.105, 0.228, -14.657], [3.801, 4.731, -14.619], [6.658, 4.261, -14.615], [0.278, 0.396, -14.588], [2.155, 6.5, -14.493], [1.797, 2.173, -14.443], [5.57, 6.194, -14.2], [6.996, 1.893, -14.2], [4.718, 2.298, -13.962], [8.247, 4.396, -12.326], [4.374, 0.358, -12.144], [0.102, 8.387, -12.033], [4.128, 3.939, -11.979], [1.918, 4.246, -10.578], [6.428, 8.469, -10.503], [6.31, 4.267, -10.496], [2.259, 8.479, -10.512], [6.369, 6.365, -8.93], [6.389, 2.124, -8.955], [2.132, 6.335, -8.966], [2.108, 2.141, -8.969], [8.495, 6.372, -7.501], [8.495, 2.124, -7.501], [4.247, 6.372, -7.501], [4.247, 2.124, -7.501], [0.0, 0.0, -6.048], [8.495, 4.248, -6.048], [4.247, 0.0, -6.048], [4.247, 4.248, -6.048], [6.371, 8.496, -4.501], [6.371, 4.248, -4.501], [2.124, 8.496, -4.501], [2.124, 4.248, -4.501], [6.371, 6.372, -2.952], [6.371, 2.124, -2.952], [2.124, 6.372, -2.952], [2.124, 2.124, -2.952], [8.495, 6.372, -1.5], [8.495, 2.124, -1.5], [4.247, 6.372, -1.5], [4.247, 2.124, -1.5], [0.0, 0.0, -0.047], [8.495, 4.248, -0.047], [4.247, 0.0, -0.047], [4.247, 4.248, -0.047], [6.371, 8.496, 1.5], [6.371, 4.248, 1.5], [2.124, 8.496, 1.5], [2.124, 4.248, 1.5], [6.371, 6.372, 3.048], [6.371, 2.124, 3.048], [2.124, 6.372, 3.048], [2.124, 2.124, 3.048], [8.495, 6.372, 4.501], [8.495, 2.124, 4.501], [4.247, 6.372, 4.501], [4.247, 2.124, 4.501], [0.0, 0.0, 5.954], [8.495, 4.248, 5.954], [4.247, 0.0, 5.954], [4.247, 4.248, 5.954], [6.371, 8.496, 7.501], [6.371, 4.248, 7.501], [2.124, 8.496, 7.501], [2.124, 4.248, 7.501], [6.356, 6.394, 9.05], [6.352, 2.101, 9.052], [2.137, 6.348, 9.052], [2.132, 2.147, 9.05], [8.492, 6.358, 10.501], [-0.004, 2.113, 10.502], [4.248, 6.373, 10.521], [4.24, 2.126, 10.521], [8.027, 4.232, 11.943], [0.458, 8.48, 11.937], [4.089, 8.499, 12.023], [4.4, 4.251, 12.026], [6.635, 6.619, 13.885], [1.905, 6.077, 13.842], [6.581, 1.829, 13.837], [1.846, 2.367, 13.896], [2.353, 8.465, 14.121], [6.132, 4.221, 14.128], [5.198, 8.47, 14.472], [3.286, 4.22, 14.472], [8.107, 8.5, 14.464], [0.382, 4.256, 14.468], [5.647, 6.314, 16.147], [2.861, 6.398, 16.137], [2.865, 2.062, 16.145], [5.653, 2.146, 16.141], [0.012, 2.11, 16.151], [0.003, 6.361, 16.154], [7.184, 4.228, 16.866], [1.329, 8.475, 16.87], [4.325, 4.227, 16.928], [4.188, 8.476, 16.936], [1.53, 4.235, 16.915], [6.985, 8.483, 16.92], [1.415, 2.099, 18.523], [1.421, 6.365, 18.526], [7.09, 2.119, 18.531], [7.094, 6.348, 18.527], [4.25, 2.108, 18.6], [4.253, 6.355, 18.601], [2.812, 8.48, 19.305], [2.846, 4.232, 19.304], [-0.004, 8.481, 19.28], [0.022, 4.231, 19.281], [5.662, 8.479, 19.308], [5.7, 4.235, 19.301], [2.823, 2.114, 21.049], [2.851, 6.352, 21.051], [-0.005, 2.104, 21.032], [0.019, 6.35, 21.028], [5.656, 2.109, 21.045], [5.681, 6.363, 21.048], [1.434, 8.472, 21.767], [1.402, 4.229, 21.776], [7.103, 8.478, 21.765], [7.081, 4.234, 21.764], [4.243, 8.497, 21.815], [4.258, 4.234, 21.8]]}}], "notes_on_the_results": {"notes": ["in cells 1 and 2 the two interfaces together are rich in the semiconductor's anions, as the search could choose among a face's endings and add atoms; a real contact with fewer to draw on could have another barrier", "the search could add or remove atoms at the chemical potentials given, as if from a reservoir, and the interface energy includes what that gained; had the two crystals been their only source, with pure elements left over or the alloy's proportions shifted, the same cells would give 1.63 J/m², or less if those elements reacted in turn", "along (001) this ordered alloy is a stack of pure planes, and the search tried only three of each face's four endings, so which parent compound's layer meets the contact, and a surplus of up to a plane, may come from that limit or from only a slight preference"]}, "run_times": ["structure search with the learned potential PET-MAD, 2 runs (137 to 223 atoms): 1,083 to 1,262 s each on 16 vCPUs (AMD EPYC).", "r²SCAN relaxation in our DFT code (223 atoms): 756 s on 60 vCPUs (Intel Xeon).", "r²SCAN single point in our DFT code (223 atoms): 425 s on 60 vCPUs (AMD EPYC).", "r²SCAN relaxation in our DFT code (137 atoms): 316 s on 16 vCPUs (AMD EPYC).", "r²SCAN single point in our DFT code (137 atoms): 289 s on 16 vCPUs (AMD EPYC)."]}